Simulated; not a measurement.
{"material": "amorphous Si₄₅Zn₂₉Ti₁₆Al₁₀ oxide", "family": "silicate glasses and oxynitrides", "design": {"base": "Si", "second": "Al", "second_percent": 10, "third": "Ti", "third_percent": 16, "fourth": "Zn", "fourth_percent": 29, "nitrogen": 0}, "nominal_atomic_percent": {"Al": 3.76, "O": 62.41, "Si": 16.92, "Ti": 6.02, "Zn": 10.9}, "method": "One cell of this glass, which learned potentials quenched from the melt and DFT then relaxed. One cell's values scatter about the glass's. Springs kept the hot anions from pairing. So fast a quench leaves more disorder than a real glass has, and the composition may really crystallise or unmix. VASP then calculated the cells in r²SCAN+rVV10 at one k-point, without spin. A cell counts as relaxed if no force is over 0.15 eV/Å. A learned potential proposes how the ions follow a strain or a field, and directions in which it slides are pinned. That can leave one cell's modulus a fifth too high. The moduli are Voigt's averages, an upper bound. Neighbours are counted within 1.32 times the cation's usual distance to its three nearest anions, and their means are over the cations. The mean bond length averages each kind of bond's median. The formation energy is from the elements' crystals and molecules, whose runs had their own cutoff and k-meshes, with no correction. The electrons' responses are plain r²SCAN's. The spectrum is of independent electrons on a finer mesh, with the empty bands raised by HSE06's shift. Tauc's line is fitted where α is 30,000 to 200,000 per cm, and no gap is given where it ends well below the cells' lowest transitions. The index is at 633 nm, from ε∞ in a finite field, with that spectrum's dispersion.", "check_against_measurements": {"summary": "Against measurements on dense films and bulk glasses of oxides and oxynitrides, this method's mean error, and its root-mean-square error in a change, were: density 1% low and 5% (45 cases); Young's modulus 18% low and 21% (29 cases); index 1% high and 3% (34 cases); dielectric constant κ 3% low and 37% (76 cases); Tauc gap 13% low and 23% (31 cases, and 1 with no value). Over amorphous materials of all sorts, they were 1% high and 2% for 50 bond lengths, and 1% high and 13% for 53 coordination numbers. No formation energy or thermal conductivity was compared.", "properties": {"density": {"bar": "met", "least_change_taken_as_resolved": "12%"}, "Young's modulus": {"bar": "missed, with an error in a change of 21% (23% among films), against a bar of 11% and 64% for predicting no change", "least_change_taken_as_resolved": "26%"}, "refractive index": {"bar": "missed, with an error in a change of 4.1% among films, against a bar of 3.5% and 19% for predicting no change", "least_change_taken_as_resolved": "7%"}, "dielectric constant κ": {"bar": "missed, with an error in a change of 37% (45% among films), against a bar of 15% and 90% for predicting no change", "least_change_taken_as_resolved": "57%"}, "Tauc gap": {"bar": "missed, with an error in a change of 23%, against a bar of 9% and 39% for predicting no change", "least_change_taken_as_resolved": "26%"}, "mean bond length": {"bar": "missed, with an error in a change of 2.7% among films, against a bar of 2% and 22% for predicting no change", "least_change_taken_as_resolved": "4%"}, "mean coordination number": {"bar": "missed, with an error in a change of 13% (15% among films), against a bar of 10% and 69% for predicting no change", "least_change_taken_as_resolved": "17%"}}}, "atoms_in_the_cell": {"Al": 4, "O": 63, "Si": 17, "Ti": 6, "Zn": 11}, "density_g_per_cm3": 3.289, "mean_coordination": 4.237, "mean_bond_length_angstrom": 1.793, "formation_energy_ev_per_atom": -2.729, "failures": ["It gave no elastic constants. They came out unstable, which this method's noise can cause."], "structure_from_the_learned_potential": {"cubic_cell_side_angstrom": 10.978, "positions_angstrom": {"Al": [[5.923, 1.824, 4.286], [3.469, 3.506, 5.848], [1.349, 0.288, 1.167], [10.678, 10.106, 6.04]], "O": [[4.761, 0.777, 3.573], [9.95, 8.352, 9.833], [9.293, 2.027, 2.254], [8.541, 1.574, 7.762], [10.149, 1.284, 9.738], [3.049, 7.425, 5.851], [2.366, 5.605, 0.027], [0.458, 9.679, 0.838], [9.788, 5.074, 2.376], [2.981, 4.848, 4.792], [9.268, 6.128, 5.222], [8.69, 8.59, 1.097], [8.077, 3.687, 9.288], [7.644, 9.361, 5.709], [7.462, 4.516, 6.425], [8.479, 5.983, 10.529], [7.148, 10.65, 0.623], [4.884, 3.954, 1.294], [1.528, 7.915, 9.979], [0.25, 1.789, 7.397], [0.614, 1.891, 0.857], [1.233, 10.679, 5.508], [4.027, 7.065, 9.398], [10.421, 7.931, 3.673], [6.394, 7.961, 0.426], [4.972, 9.706, 2.016], [2.397, 6.787, 3.183], [6.638, 6.58, 5.275], [1.505, 4.069, 2.092], [10.903, 3.047, 4.018], [7.621, 10.376, 3.182], [2.786, 9.412, 7.82], [0.835, 6.235, 5.224], [0.0, 7.184, 1.032], [2.159, 10.963, 10.459], [4.722, 4.776, 6.956], [10.017, 3.714, 10.977], [5.252, 3.073, 5.373], [4.988, 10.424, 9.748], [6.6, 2.532, 2.82], [8.151, 6.968, 7.415], [7.148, 1.014, 5.161], [0.754, 0.176, 2.98], [2.888, 0.582, 2.018], [6.821, 1.424, 9.808], [5.088, 1.11, 0.807], [2.285, 3.581, 7.119], [2.803, 1.304, 8.177], [6.173, 2.719, 7.752], [9.54, 10.894, 4.943], [10.118, 10.432, 7.689], [7.284, 8.698, 9.11], [7.485, 3.94, 0.862], [2.514, 9.345, 3.313], [4.978, 7.337, 3.448], [3.38, 7.897, 0.795], [10.538, 8.33, 6.245], [7.512, 7.516, 2.972], [2.778, 2.048, 4.861], [1.168, 3.013, 9.475], [3.769, 10.099, 5.444], [4.991, 8.289, 7.163], [6.47, 5.111, 3.071]], "Si": [[10.008, 1.009, 8.142], [7.931, 6.055, 6.116], [6.377, 6.598, 3.674], [2.377, 6.356, 4.755], [6.009, 0.365, 10.676], [0.016, 2.467, 10.473], [1.637, 2.445, 8.005], [7.442, 2.344, 8.658], [10.506, 7.16, 5.086], [2.819, 7.053, 10.497], [6.008, 3.85, 6.635], [0.24, 8.338, 10.898], [7.901, 10.622, 4.802], [8.509, 4.378, 10.687], [4.452, 0.299, 2.073], [3.613, 8.907, 6.494], [6.301, 3.909, 1.98]], "Ti": [[3.675, 8.241, 2.541], [3.134, 10.756, 9.068], [7.043, 9.029, 1.829], [8.123, 7.797, 10.488], [2.52, 0.151, 4.366], [10.473, 3.468, 2.28]], "Zn": [[3.122, 4.152, 1.044], [1.795, 3.349, 3.866], [9.355, 6.931, 2.279], [7.761, 1.042, 1.977], [5.366, 8.444, 9.781], [1.201, 5.944, 1.757], [0.521, 9.235, 2.834], [6.873, 8.596, 7.176], [10.329, 1.214, 3.757], [4.342, 6.477, 7.583], [9.542, 8.333, 7.959]]}}, "structure_relaxed_by_dft": {"cubic_cell_side_angstrom": 10.949, "positions_angstrom": {"Al": [[5.908, 1.798, 4.291], [3.473, 3.517, 5.831], [1.341, 0.294, 1.139], [10.657, 10.068, 6.027]], "O": [[4.72, 0.794, 3.555], [9.889, 8.361, 9.81], [9.274, 2.0, 2.236], [8.542, 1.61, 7.693], [10.113, 1.301, 9.701], [3.036, 7.417, 5.8], [2.344, 5.59, 0.02], [0.447, 9.66, 0.85], [9.772, 5.068, 2.37], [3.008, 4.842, 4.745], [9.238, 6.113, 5.225], [8.648, 8.561, 1.103], [8.033, 3.68, 9.27], [7.667, 9.294, 5.721], [7.455, 4.485, 6.426], [8.458, 5.975, 10.522], [7.146, 10.561, 0.611], [4.859, 3.943, 1.351], [1.492, 7.898, 9.928], [0.273, 1.789, 7.367], [0.606, 1.893, 0.856], [1.243, 10.635, 5.506], [3.995, 7.037, 9.349], [10.404, 7.919, 3.66], [6.351, 7.877, 0.481], [4.977, 9.692, 2.0], [2.4, 6.783, 3.133], [6.609, 6.553, 5.308], [1.491, 4.048, 2.072], [10.863, 3.043, 4.03], [7.574, 10.336, 3.192], [2.76, 9.389, 7.774], [0.84, 6.193, 5.17], [10.931, 7.163, 1.011], [2.088, 10.936, 10.37], [4.709, 4.762, 6.932], [9.989, 3.721, 10.946], [5.241, 3.054, 5.36], [4.944, 10.388, 9.75], [6.609, 2.518, 2.849], [8.142, 6.937, 7.447], [7.094, 0.966, 5.199], [0.8, 0.204, 2.984], [2.899, 0.587, 1.906], [6.861, 1.349, 9.742], [5.157, 1.128, 0.812], [2.276, 3.616, 7.093], [2.83, 1.329, 8.133], [6.134, 2.698, 7.743], [9.517, 10.855, 4.928], [10.093, 10.405, 7.67], [7.196, 8.686, 9.13], [7.459, 3.926, 0.877], [2.528, 9.342, 3.29], [4.98, 7.347, 3.444], [3.367, 7.911, 0.75], [10.545, 8.292, 6.23], [7.513, 7.507, 3.018], [2.769, 2.056, 4.861], [1.174, 3.018, 9.448], [3.783, 10.089, 5.409], [4.979, 8.273, 7.113], [6.467, 5.099, 3.102]], "Si": [[9.991, 1.017, 8.103], [7.913, 6.032, 6.139], [6.368, 6.585, 3.704], [2.384, 6.342, 4.706], [6.021, 0.336, 10.634], [0.015, 2.475, 10.443], [1.649, 2.461, 7.975], [7.43, 2.332, 8.618], [10.484, 7.129, 5.064], [2.785, 7.039, 10.445], [5.994, 3.83, 6.62], [0.216, 8.332, 10.863], [7.877, 10.568, 4.81], [8.475, 4.369, 10.668], [4.45, 0.318, 2.046], [3.602, 8.891, 6.456], [6.291, 3.893, 2.013]], "Ti": [[3.671, 8.233, 2.512], [3.113, 10.735, 9.017], [6.979, 8.977, 1.86], [8.08, 7.783, 10.473], [2.519, 0.173, 4.372], [10.435, 3.45, 2.288]], "Zn": [[3.109, 4.135, 1.018], [1.784, 3.356, 3.852], [9.32, 6.923, 2.265], [7.738, 1.015, 1.951], [5.305, 8.405, 9.839], [1.173, 5.918, 1.738], [0.537, 9.225, 2.842], [6.856, 8.601, 7.208], [10.307, 1.205, 3.758], [4.322, 6.471, 7.53], [9.561, 8.276, 7.934]]}}, "run_times": ["melt and quench on the learned potential PET-MAD-S 1.6 (with VASP's single points, to correct its pressure), 6 runs (101 atoms): 6,538 to 7,785 s each on 4 vCPUs (AMD EPYC).", "r²SCAN+rVV10 relaxation in VASP, 6 runs (101 atoms): 734 to 1,823 s each on 16 vCPUs (AMD EPYC, Intel Xeon).", "r²SCAN response to a field in VASP, 4 runs (101 atoms): 1,402 to 2,472 s each on 16 vCPUs (AMD EPYC, Intel Xeon).", "r²SCAN+rVV10 force constants in VASP, 4 runs (101 atoms): 1,120 to 1,859 s each on 16 vCPUs (AMD EPYC, Intel Xeon).", "r²SCAN+rVV10 elastic constants in VASP, 5 runs (101 atoms): 2,259 to 2,854 s each on 16 vCPUs (AMD EPYC, Intel Xeon).", "HSE06 levels in VASP, 4 runs (101 atoms): 220 to 248 s each on 16 vCPUs (AMD EPYC).", "r²SCAN optical spectrum in VASP, 4 runs (101 atoms): 673 to 906 s each on 16 vCPUs (AMD EPYC, Intel Xeon).", "r²SCAN response to a field in VASP (again, by damped steps, as the Born charges had missed their sum rule), 2 runs (101 atoms): 2,201 to 3,002 s each on 16 vCPUs (AMD EPYC).", "r²SCAN+rVV10 elastic constants in VASP, with no result: 2,367 s on 16 vCPUs (AMD EPYC)."]}